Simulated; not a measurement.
{"formula": "La3SbTe2", "space_group": "P-3m1", "property": "plasma frequency and Fermi velocity", "method": {"name": "r²SCAN+rVV10", "program": "The DFT code and BoltzTraP2 26.3.1", "known_error": "In our tests on 28 metals, its plasma frequencies missed the measured ones by 13% in the median and were mostly too high, most of all in the magnets Fe and FeSn, at 1.7 and 2.6 times the measured."}, "notes": ["BoltzTraP2 interpolated the bands from 2234 irreducible k-points. The sums over the Fermi surface are at 300 K, without spin–orbit coupling. The plasma frequency is Drude's, unscreened. All electrons are taken to have one mean free path λ, which isn't calculated. Correlations that make electrons heavier are left out."], "caution": "The crystal's structure or ground state is in some doubt; see the notes after the results.", "structure": {"cell": {"a": 4.585, "c": 11.237}, "sites": [["La", "1a", 0, 0, 0], ["La", "2d", "1/3", "2/3", 0.3378], ["Sb", "1b", 0, 0, 0.5], ["Te", "2d", "1/3", "2/3", 0.8334]], "relaxed_in": "r²SCAN+rVV10", "starting_structure": "a calculated one from the Open Quantum Materials Database"}, "values": {"plasma_frequency_eV": 4.06, "rms_fermi_velocity_1e5_m_per_s": 6.39, "resistivity_times_mean_free_path_1e-16_ohm_m2": 19.7, "lowest_plasma_frequency_eV": 3.93, "highest_plasma_frequency_eV": 4.12, "resistivity_times_mean_free_path_along_best_axis_1e-16_ohm_m2": 19.1, "resistivity_times_mean_free_path_along_worst_axis_1e-16_ohm_m2": 21.2}, "ground_state": {"method": "r²SCAN+rVV10", "program": "dft", "energy_above_hull_meV_per_atom": 7, "magnetic_order": "none"}, "notes_on_the_results": {"notes": ["The plasma frequency is 4.12 eV in the ab plane and 3.93 along c, with a root mean square of 4.06. On their own k-mesh, these sums have 0.52 states per eV and atom at the Fermi level.", "The resistivity times λ is 19.1 × 10⁻¹⁶ Ω m² in the ab plane and 21.2 along c, with a harmonic mean of 19.7.", "The remaining notes are on the crystal's structure and ground state.", "The crystal lies 7 meV per atom above another structure of this formula, one from Alexandria in space group Immm."]}, "run_times": {"this_property": ["r²SCAN+rVV10 single point with band energies (6 atoms, 243 k-points, bands at 54 k-points): 21 s on 4 vCPUs (Intel Xeon).", "r²SCAN+rVV10 single point with band energies, 8 runs (6 atoms, 243 k-points): from 8 s (bands at 320 k-points) to 43 s (bands at 2,234 k-points) on 16 vCPUs, summing to 2.8 min.", "BoltzTraP2, band interpolation and Boltzmann transport, 5 runs (6 atoms, 4 bands): from 8 s (54 irreducible k-points) to 51 s (2,234 irreducible k-points) on 4 vCPUs (AMD EPYC), summing to 88 s.", "Together these used 52 vCPU-minutes."]}}